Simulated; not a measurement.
{"formula": "Li5OsO6", "space_group": "C2/m", "property": "band gap and magnetic moments under pressure", "method": {"name": "r²SCAN, from cells of slightly less and more volume with the shape and atoms relaxed, at 0 K", "program": "dft", "known_error": "In our tests of r²SCAN on nine mostly stiff crystals without moments, the gap's dE/d ln V was on average 1.0 eV from the measured one and its dE/dP 7 meV per GPa, though a soft crystal's error per GPa can be many times that, and those tests say nothing of a magnet's slopes."}, "notes": ["The slopes leave out spin–orbit coupling, which can change them.", "The remaining notes are on the crystal's structure and ground state.", "The magnetic orders were compared without spin–orbit coupling, which is strong on Os, and can change which is lowest.", "r²SCAN can choose the wrong magnetic order, or give one to a crystal that really has none."], "caution": "Some of these results are doubtful; see the notes after them.", "structure": {"cell": {"a": 5.012, "b": 8.714, "c": 4.972, "beta": 109.59}, "sites": [["Li", "2a", 0, 0, 0], ["Li", "4g", 0, 0.3164, 0], ["Li", "4h", 0, 0.1706, 0.5], ["Os", "2d", 0, 0.5, 0.5], ["O", "4i", 0.2734, 0, 0.7253], ["O", "8j", 0.2329, 0.3452, 0.7372]], "relaxed_in": "r²SCAN", "starting_structure": "a calculated one from the Materials Project"}, "values": {"gap_slope_with_pressure_meV_per_GPa": -6.3, "gap_slope_with_log_volume_eV": 0.59, "least_direct_gap_slope_with_log_volume_eV": 1.0, "log_moment_slope_with_log_volume": 0.39, "hydrostatic_bulk_modulus_GPa": 93.9}, "ground_state": {"method": "r²SCAN", "program": "dft", "energy_above_hull_meV_per_atom": 0, "band_gap_eV": 0.19, "band_gap_with_spin_orbit_eV": 0.18, "magnetic_order": "antiferromagnetic"}, "notes_on_the_results": {"notes": ["With 1% less and more volume (steps of 0.01 in ln V), and the shape and atoms relaxed, in the same magnetic order, the pressure changes by +0.96 and −0.92 GPa, which is a bulk modulus of 93.9 GPa. Each 1% of volume changes a by 0.36%, b by 0.31% and c by 0.36%, and the angles too.", "The r²SCAN gap changes by −6 meV when squeezed and by +6 meV when stretched, so dE/d ln V is 0.59 eV and dE/dP is −6.3 meV per GPa.", "The least direct gap changes by −10 meV when squeezed and by +10 meV when stretched, so its dE/d ln V is 1.00 eV and its dE/dP is −10.6 meV per GPa.", "The integral of the spin density's size, which is 0.09 μB per atom, changes by −0.39% when squeezed and by +0.38% when stretched, so d ln m/d ln V is 0.39.", "A slope of under 1 eV in the volume is within the method's error, so even its sign is unsure.", "The remaining notes are on the crystal's structure and ground state.", "Without a U, the gap in r²SCAN of a compound with moments on an open d shell can be several times too narrow."]}, "run_times": {"this_property": ["r²SCAN relaxation in a fixed cell, 7 runs (24 atoms, 245 k-points, spin-polarised): from 19 s (1 step) to 2.0 min (4 steps) on 16 vCPUs (Intel Xeon), summing to 6.9 min.", "r²SCAN single point with band energies, 3 runs (24 atoms, 245 k-points, spin-polarised): from 31 s (bands at 197 k-points) to 47 s (bands at 185 k-points) on 16 vCPUs (Intel Xeon), summing to 1.9 min.", "Together these used 2.4 vCPU-hours."]}}